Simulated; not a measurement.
{"material": "C2/m Ta₂Te₃(20-1) on P-3m1 Ta₂C(10-10)", "family": "joints between two conductors", "design": {"substrate": "Ta2C", "film": "Ta2Te3", "fit": 1}, "method": "One abrupt interface between two stoichiometric slabs in vacuum, at 0 K, with the film strained to the substrate. Indices are on the axes of each space group's standard setting. Each crystal was relaxed beforehand in r²SCAN+rVV10 in VASP. The learned potential PET-MAD ranked its faces and endings, and with D3 chose the arrangement, and but for magnetic metals and some other magnets set the film's thinning and inner displacements and each slab's far face, which DFT holds as they are. r²SCAN+rVV10 in our DFT code (PAW, 480 eV, dipole correction) relaxed up to 6 Å on each side of the interface, and the same atoms of each slab alone, for up to three pairs of endings. The values are those of the pair with the highest work of separation less the cost of its two cuts, which is the potential's less what the bare slabs gain in DFT.", "check_against_measurements": {"summary": "The works were compared with published values for 30 pairs. The 6 pairs of solid elements, whose values rest on estimated surface energies, were 0.27 J/m² off (root mean square), but the 24 of a metal on a carbide, nitride or boride, mostly measured as liquid drops and then raised by 28% (the median by which the solid metals' calculated surface energies exceed their liquids' measured surface tensions), were 1.3 J/m² too high on average, and their differences hardly beat predicting none (1.15 against 1.26 J/m²). The work functions of 41 faces, nearly all of elements, were 0.31 eV off, and 0.11 eV too low on average. Works between other compounds, and the distance, are unchecked. About a fifth of the library was added after this comparison: most of its magnets, ordered alloys and semimetals, every crystal of over 24 atoms, and those with Pr, Nd or a noble gas.", "properties": {"work of separation": {"bar": "missed, with an error in a change of 1.18 J/m², against a bar of 0.45 and 1.44 for predicting no change", "least_change_taken_as_resolved": "1.45 J/m²"}, "contact potential": {"bar": "missed, with an error in a change of 0.41 eV, against a bar of 0.30 and 0.82 for predicting no change", "least_change_taken_as_resolved": "0.45 eV"}}}, "warnings": ["Nothing tests how far the two crystals would react in time, or whether this interface could be grown. Other faces, endings or oxygen contents can give very different values."], "substrate": {"formula": "Ta2C", "space_group": "P-3m1", "lattice_lengths_A": [3.103, 3.103, 4.935], "face": "(10-10)", "cells_in_the_ending": 1, "outer_planes_before_relaxing": "Ta, C at 0.9 Å, Ta at 1.8 Å, Ta at 2.7 Å", "on_the_relaxed_bare_face": "each element's outermost atom lies at a depth of 0.0 Å for Ta and 0.6 Å for C", "bare_work_function_eV": 3.83}, "film": {"formula": "Ta2Te3", "space_group": "C2/m", "lattice_lengths_A": [14.65, 3.519, 12.299], "face": "(20-1)", "cells_in_the_ending": 1, "outer_planes_before_relaxing": "Te, Te₂ at 0.8 Å, Ta at 1.9 Å, Ta at 2.3 Å", "on_the_relaxed_bare_face": "each element's outermost atom lies at a depth of 0.0 Å for Te and 2.0 Å for Ta", "note": "The lattice lengths are the unstrained crystal's, and the bare levels the strained film's.", "bare_work_function_eV": 4.81}, "fit": "3 cells of Ta₂Te₃(20-1) on 7 of Ta₂C(10-10), with [112] along [1-21-6], in 107.2 Å² and 165 atoms; the film is strained by +0.1% and −1.3% in the plane and +0.5% along its normal", "values": {"work_of_separation_J_per_m2": 1.75, "shortest_distance_across_A": 2.71, "contact_potential_eV": 0.98}, "standard_errors": {}, "definitions": {"work_of_separation_J_per_m2": "The energy to part the interface into two relaxed slabs, with the film still strained.", "shortest_distance_across_A": "The shortest distance between an atom of the substrate and one of the film.", "contact_potential_eV": "The film's work function less the substrate's, on the bare faces that join."}, "search": ["the learned potential PET-MAD, with D3's dispersion, relaxed 48 placings of 3 pairs of endings, and has a work of separation of 1.96 J/m² for this one", "Ta₂C ends, before relaxing and in one cell of its face, in Ta, C at 0.9 Å, Ta at 1.8 Å, Ta at 2.7 Å", "Ta₂Te₃ ends, before relaxing and in one cell of its face, in Te, Te₂ at 0.8 Å, Ta at 1.9 Å, Ta at 2.3 Å"], "other_endings": ["in the same DFT with Ta₂C ending in Ta, Ta at 0.9 Å, C at 1.8 Å, Ta at 2.7 Å, which ranks 0.06 J/m² behind: contact potential +0.48 eV and work of separation 1.99 J/m², with a bare work function of 4.33 eV for Ta₂C and Te–Ta nearest across (its joined cell's furthest atom, of Te, moved 0.40 Å)", "in the same DFT with Ta₂C ending in C, Ta at 0.9 Å, Ta at 1.8 Å, C at 2.7 Å, which ranks 1.29 J/m² behind: contact potential −0.63 eV and work of separation 0.73 J/m², with a bare work function of 5.44 eV for Ta₂C and Te–C nearest across (its joined cell's furthest atom, of Te, moved 0.23 Å)"], "bonding": "shortest distance across 2.71 Å (Te–Ta, the film's atom first); contacts within 1.17 times their covalent radii and 0.7 Å of both atoms' shortest: Te–Ta 13.1 per nm² at 2.71–3.15 Å", "structure": {"cell_A": [[3.103, 9.87, 0.0], [-9.308, 4.935, 0.0], [0.0, 0.0, 40.32]], "symbols": "Ta C Ta Ta C Ta Ta C Ta Ta C Ta Ta C Ta Ta C Ta Ta C Ta Ta C Ta Ta C Ta Ta C Ta Ta C Ta Ta C Ta Ta C Ta Ta C Ta Ta C Ta Ta C Ta Ta C Ta Ta C Ta Ta C Ta Ta C Ta Ta C Ta Ta C Ta Ta C Ta Ta C Ta Ta C Ta Ta C Ta Ta C Ta Ta C Ta Ta C Ta Ta C Ta Ta C Ta Ta C Ta Ta C Ta Ta C Ta Ta C Ta Te Te Te Ta Ta Ta Ta Te Te Te Te Te Te Ta Ta Ta Ta Te Te Te Te Te Te Ta Ta Ta Ta Te Te Te Te Te Te Ta Ta Ta Ta Te Te Te Te Te Te Ta Ta Ta Ta Te Te Te Te Te Te Ta Ta Ta Ta Te Te Te", "substrate_atoms": 105, "positions_from_the_learned_potential_A": [[-4.65, 6.26, 7.01], [-6.2, 5.01, 7.59], [-4.66, 8.71, 8.49], [-6.21, 6.24, 9.52], [-4.65, 4.93, 10.34], [-3.1, 8.62, 11.22], [-4.65, 6.19, 12.15], [-6.21, 4.94, 13.05], [-4.65, 8.62, 13.94], [-6.19, 6.19, 14.86], [-4.64, 4.95, 15.77], [-3.11, 8.57, 16.61], [-4.64, 6.12, 17.62], [-6.2, 4.91, 18.44], [-4.65, 8.62, 19.24], [-4.65, 11.2, 7.01], [-6.2, 9.95, 7.59], [-4.66, 13.64, 8.49], [-6.21, 11.18, 9.52], [-4.65, 9.87, 10.34], [-6.21, 3.69, 11.22], [-4.65, 11.12, 12.15], [-6.21, 9.87, 13.05], [-4.65, 13.55, 13.94], [-6.21, 11.11, 14.86], [-4.65, 9.86, 15.76], [-6.19, 3.64, 16.57], [-4.65, 11.03, 17.58], [-6.19, 9.79, 18.5], [-4.69, 13.57, 19.05], [-1.55, 6.26, 7.01], [-3.1, 5.01, 7.59], [-1.55, 8.71, 8.49], [-3.1, 6.24, 9.52], [-1.55, 4.93, 10.34], [-0.0, 8.62, 11.22], [-1.55, 6.19, 12.15], [-3.1, 4.94, 13.05], [-1.55, 8.62, 13.94], [-3.09, 6.18, 14.87], [-1.54, 4.94, 15.77], [-0.01, 8.57, 16.58], [-1.52, 6.12, 17.63], [-3.06, 4.87, 18.48], [-1.55, 8.62, 19.21], [-1.55, 11.2, 7.01], [-3.1, 9.95, 7.59], [-4.66, 3.77, 8.49], [-3.1, 11.18, 9.52], [-1.55, 9.87, 10.34], [-3.1, 3.69, 11.22], [-1.55, 11.12, 12.15], [-3.1, 9.87, 13.05], [-4.65, 3.68, 13.94], [-3.11, 11.12, 14.86], [-1.56, 9.86, 15.76], [-3.09, 3.65, 16.59], [-1.57, 11.04, 17.59], [-3.1, 9.81, 18.47], [-4.61, 3.67, 19.17], [-7.75, 6.26, 7.01], [0.0, 0.08, 7.59], [-7.76, 8.71, 8.49], [-0.0, 1.3, 9.52], [-7.76, 4.93, 10.34], [-6.21, 8.62, 11.22], [-7.76, 6.19, 12.15], [-9.31, 4.94, 13.05], [-7.76, 8.62, 13.94], [-0.0, 1.26, 14.85], [-7.75, 4.94, 15.74], [-6.2, 8.57, 16.6], [-7.76, 6.14, 17.56], [3.07, 9.82, 18.31], [-7.73, 8.6, 19.21], [1.55, 6.26, 7.01], [0.0, 5.01, 7.59], [1.55, 8.71, 8.49], [-0.0, 6.24, 9.52], [-7.76, 9.87, 10.34], [-6.21, 13.56, 11.22], [1.55, 6.19, 12.15], [0.0, 4.94, 13.05], [1.55, 8.62, 13.94], [0.01, 6.18, 14.87], [-7.75, 9.86, 15.77], [-6.21, 13.49, 16.54], [1.57, 6.1, 17.61], [0.03, 4.88, 18.48], [1.54, 8.62, 19.17], [-1.55, 1.32, 7.01], [0.0, 9.95, 7.59], [-1.55, 3.77, 8.49], [-0.0, 11.18, 9.52], [1.55, 9.87, 10.34], [-0.0, 3.69, 11.22], [-1.55, 1.25, 12.15], [0.0, 9.87, 13.05], [-1.55, 3.68, 13.94], [-0.02, 11.12, 14.85], [1.54, 9.87, 15.74], [0.0, 3.64, 16.61], [-1.57, 1.18, 17.55], [-0.01, 9.79, 18.45], [-1.53, 3.64, 19.2], [-4.64, 6.68, 33.31], [-4.7, 10.41, 32.55], [-7.81, 4.36, 32.48], [-6.62, 6.68, 31.34], [-3.93, 8.1, 31.01], [-5.68, 12.33, 30.63], [-6.08, 3.89, 30.32], [-4.9, 6.2, 29.19], [-4.91, 10.03, 29.1], [-4.95, 13.77, 28.37], [-6.04, 7.85, 25.93], [-6.11, 11.58, 25.31], [-6.07, 3.95, 25.22], [-4.9, 6.27, 23.93], [-5.35, 9.28, 23.68], [-3.96, 11.83, 23.49], [-7.42, 5.17, 23.12], [-6.26, 7.41, 21.66], [-3.18, 9.55, 21.84], [-3.27, 13.22, 21.33], [-7.75, 8.32, 33.31], [1.5, 7.12, 32.55], [-1.6, 1.07, 32.48], [-0.42, 3.39, 31.34], [-7.03, 9.75, 31.01], [0.52, 9.04, 30.63], [0.13, 0.6, 30.32], [-8.0, 7.84, 29.19], [1.3, 6.74, 29.1], [1.25, 10.48, 28.37], [0.17, 4.56, 25.93], [0.13, 8.34, 25.22], [0.12, 0.69, 25.21], [-7.98, 7.9, 23.93], [0.91, 6.01, 23.66], [2.29, 8.62, 23.41], [-1.23, 1.9, 23.07], [-0.03, 4.13, 21.76], [-6.24, 11.31, 21.84], [-0.09, 0.23, 21.18], [-1.54, 5.03, 33.31], [-1.6, 8.76, 32.55], [-4.71, 2.72, 32.48], [-3.52, 5.04, 31.34], [-0.83, 6.46, 31.01], [-2.58, 10.69, 30.63], [-2.97, 2.24, 30.32], [-1.8, 4.55, 29.19], [-1.81, 8.38, 29.1], [-1.85, 12.13, 28.37], [-2.93, 6.21, 25.93], [-2.94, 9.91, 25.27], [-2.96, 2.28, 25.2], [-1.77, 4.62, 23.96], [-2.18, 7.64, 23.68], [-0.84, 10.3, 23.31], [-4.28, 3.52, 23.12], [-3.15, 5.78, 21.79], [-0.02, 7.99, 21.76], [-3.2, 1.95, 21.01]], "relaxed_positions_A": [[-4.65, 6.26, 7.01], [-6.2, 5.01, 7.59], [-4.66, 8.71, 8.49], [-6.21, 6.24, 9.52], [-4.65, 4.93, 10.34], [-3.1, 8.62, 11.22], [-4.65, 6.19, 12.15], [-6.21, 4.94, 13.05], [-4.65, 8.62, 13.94], [-6.19, 6.18, 14.86], [-4.65, 4.94, 15.76], [-3.11, 8.56, 16.62], [-4.64, 6.13, 17.62], [-6.22, 4.93, 18.45], [-4.65, 8.65, 19.26], [-4.65, 11.2, 7.01], [-6.2, 9.95, 7.59], [-4.66, 13.64, 8.49], [-6.21, 11.18, 9.52], [-4.65, 9.87, 10.34], [-6.21, 3.69, 11.22], [-4.65, 11.12, 12.15], [-6.21, 9.87, 13.05], [-4.65, 13.55, 13.94], [-6.2, 11.11, 14.87], [-4.65, 9.86, 15.76], [-6.2, 3.64, 16.6], [-4.64, 11.05, 17.6], [-6.19, 9.84, 18.51], [-4.71, 13.61, 19.09], [-1.55, 6.26, 7.01], [-3.1, 5.01, 7.59], [-1.55, 8.71, 8.49], [-3.1, 6.24, 9.52], [-1.55, 4.93, 10.34], [-0.0, 8.62, 11.22], [-1.55, 6.19, 12.15], [-3.1, 4.94, 13.05], [-1.55, 8.62, 13.94], [-3.09, 6.18, 14.88], [-1.54, 4.93, 15.77], [-0.01, 8.56, 16.59], [-1.52, 6.13, 17.63], [-3.07, 4.91, 18.48], [-1.54, 8.64, 19.23], [-1.55, 11.2, 7.01], [-3.1, 9.95, 7.59], [-4.66, 3.77, 8.49], [-3.1, 11.18, 9.52], [-1.55, 9.87, 10.34], [-3.1, 3.69, 11.22], [-1.55, 11.12, 12.15], [-3.1, 9.87, 13.05], [-4.65, 3.68, 13.94], [-3.1, 11.11, 14.87], [-1.56, 9.86, 15.75], [-3.09, 3.64, 16.6], [-1.56, 11.05, 17.59], [-3.1, 9.84, 18.45], [-4.61, 3.68, 19.18], [-7.75, 6.26, 7.01], [0.0, 0.08, 7.59], [-7.76, 8.71, 8.49], [-0.0, 1.3, 9.52], [-7.76, 4.93, 10.34], [-6.21, 8.62, 11.22], [-7.76, 6.19, 12.15], [-9.31, 4.94, 13.05], [-7.76, 8.62, 13.94], [-0.01, 1.25, 14.85], [-7.75, 4.94, 15.73], [-6.2, 8.57, 16.61], [-7.77, 6.15, 17.55], [3.07, 9.85, 18.3], [-7.72, 8.62, 19.22], [1.55, 6.26, 7.01], [0.0, 5.01, 7.59], [1.55, 8.71, 8.49], [-0.0, 6.24, 9.52], [-7.76, 9.87, 10.34], [-6.21, 13.56, 11.22], [1.55, 6.19, 12.15], [0.0, 4.94, 13.05], [1.55, 8.62, 13.94], [0.01, 6.18, 14.87], [-7.75, 9.86, 15.76], [-6.21, 13.49, 16.55], [1.57, 6.12, 17.61], [0.02, 4.9, 18.48], [1.59, 8.61, 19.2], [-1.55, 1.32, 7.01], [0.0, 9.95, 7.59], [-1.55, 3.77, 8.49], [-0.0, 11.18, 9.52], [1.55, 9.87, 10.34], [-0.0, 3.69, 11.22], [-1.55, 1.25, 12.15], [0.0, 9.87, 13.05], [-1.55, 3.68, 13.94], [-0.01, 11.12, 14.86], [1.54, 9.87, 15.74], [0.0, 3.64, 16.62], [-1.58, 1.18, 17.56], [0.0, 9.8, 18.46], [-1.55, 3.69, 19.24], [-4.63, 6.67, 33.34], [-4.69, 10.4, 32.57], [-7.8, 4.36, 32.5], [-6.61, 6.68, 31.37], [-3.92, 8.09, 31.03], [-5.67, 12.33, 30.66], [-6.06, 3.88, 30.35], [-4.89, 6.19, 29.22], [-4.9, 10.02, 29.12], [-4.94, 13.77, 28.39], [-6.02, 7.84, 25.96], [-6.13, 11.52, 25.29], [-6.09, 3.88, 25.19], [-4.9, 6.22, 23.97], [-5.35, 9.25, 23.65], [-3.99, 11.76, 23.47], [-7.4, 5.14, 23.08], [-6.25, 7.39, 21.62], [-3.17, 9.48, 21.79], [-3.25, 13.13, 21.32], [-7.73, 8.32, 33.34], [1.51, 7.11, 32.57], [-1.59, 1.07, 32.5], [-0.41, 3.39, 31.37], [-7.02, 9.74, 31.03], [0.54, 9.04, 30.66], [0.14, 0.59, 30.35], [-7.99, 7.84, 29.22], [1.31, 6.73, 29.12], [1.26, 10.48, 28.39], [0.18, 4.55, 25.96], [0.12, 8.29, 25.22], [0.12, 0.62, 25.17], [-7.98, 7.86, 23.96], [0.91, 5.99, 23.64], [2.26, 8.58, 23.39], [-1.25, 1.88, 23.08], [-0.04, 4.11, 21.76], [-6.26, 11.29, 21.75], [-0.1, 0.22, 21.18], [-1.53, 5.03, 33.34], [-1.59, 8.76, 32.57], [-4.7, 2.71, 32.5], [-3.51, 5.03, 31.37], [-0.82, 6.45, 31.03], [-2.57, 10.68, 30.66], [-2.96, 2.24, 30.35], [-1.78, 4.55, 29.22], [-1.8, 8.38, 29.12], [-1.84, 12.12, 28.39], [-2.92, 6.2, 25.96], [-2.96, 9.87, 25.25], [-2.99, 2.22, 25.21], [-1.8, 4.58, 23.99], [-2.18, 7.61, 23.67], [-0.82, 10.25, 23.3], [-4.28, 3.47, 23.09], [-3.16, 5.75, 21.82], [-0.04, 7.97, 21.72], [-3.17, 1.92, 20.98]], "largest_force_eV_per_A": 0.049}, "run_times": ["structure search with the learned potential PET-MAD and D3 (165 atoms): 359 s on 16 vCPUs (AMD EPYC).", "r²SCAN+rVV10 relaxation of a slab in our DFT code, 7 runs (60 to 165 atoms): 112 to 814 s each on 16 vCPUs (AMD EPYC).", "r²SCAN+rVV10 single point of a slab in our DFT code, 3 runs (165 atoms): 218 to 280 s each on 60 vCPUs (AMD EPYC, Intel Xeon).", "r²SCAN+rVV10 single point of a slab in our DFT code, 4 runs (60 to 105 atoms): 90 to 140 s each on 16 vCPUs (AMD EPYC)."]}